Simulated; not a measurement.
{"step": "Ti(N(CH3)2)* + H* → Ti* + HN(CH3)2*", "face": "TiSi(210)", "about": "Part of a network of reactions for the thermal atomic layer deposition of TiSi on itself. The slab was cut from the crystal at rev-vdW-DF2's lattice (a = 6.520, b = 3.632, c = 4.994 Å), and is 8.2 Å thick, with its lowest 56% of atoms held and Si outermost. In rev-vdW-DF2 it had the lowest surface energy of 38 endings of 9 low-index faces that aren't polar, each in its smallest cell, at chemical potentials midway between those of the film's equilibria with its two neighbouring solids. In rev-vdW-DF2's tests of this slab with Cl, CO and an adatom, a finer k-mesh than the energies' moved an energy of adsorption by up to 0.005 eV (0.3%), a wider cell (where the site was the same) by 0.006 eV (0.4%), and more held layers by 0.03 eV (1.6%), where the percentages are of those energies' mean size.", "method": "Plane-wave PAW DFT in our DFT code. rev-vdW-DF2 made the structures and vibrations, from starts that learned potentials proposed, and r²SCAN+rVV10, optB88-vdW and RPBE are single points on those structures. optB88-vdW is close kin to rev-vdW-DF2, so their agreement shows little, and RPBE has no dispersion, so it binds large fragments too weakly. A star marks what is adsorbed. Each fragment is alone in its cell on a clean face, where a film that grows is crowded and rough. Energies are electronic, with no zero-point energy unless they say so. The slab is Ti32Si32, with its lowest 36 atoms held, in a cell of 0.97 nm² by 25 Å, with a dipole correction. Its k-mesh is 2×2 shifted for structures and 3×3 shifted for energies, which are extrapolated from a Gaussian smearing of 0.2 eV. Each energy had a search for lower electronic states. rev-vdW-DF2's also tested for a magnet, and the other methods have spin only where it found one. Wavenumbers are with the slab held still, so by the reduced mass the stretch of a bond to one of its atoms is too low, by up to about half where that atom is much the lighter. Reactants and products are each at their lowest found, and apart, from runs that aren't among those timed here. Atoms count as bonded within 1.22 times the sum of their covalent radii plus 0.1 Å, and hollows of different stacking aren't told apart.", "search": "The learned potential PET-MAD began 36 scans and 80 guesses with the bonds half made, and refined the lowest, which it also tried at 24 other places. Another learned potential climbed from 32 copies of the lowest tops. DFT tried 2 of the lowest paths, and a lower one may exist. Moves between sites and conformers are taken to be faster than the step. One calculator jumped between all these structures, which is the likely cause of any warning on its trajectory's energy.", "known_errors": ["Against 15 barriers of small molecules on Ru, Rh, Ir and NiAl, derived from measurements (three are those of functionals that match molecular beams, one of them RPBE), the mean absolute error was 0.41 eV (46% of the mean size) in rev-vdW-DF2, 0.50 (55%) in r²SCAN+rVV10, 0.35 (39%) in optB88-vdW and 0.16 (18%) in RPBE. On average rev-vdW-DF2 put the 7 from the gas 0.56 eV (77%) too low, the 5 splittings on the surface 0.29 eV (31%) too low and the 3 recombinations 0.28 eV (22%) too high. In rev-vdW-DF2, 29 differences between them of over 0.2 eV (0.87 on average) were 58% off, and 86% had the right sign. So rev-vdW-DF2 missed our pass mark (0.2 eV and 25%, with differences under 50% off and 85% right in sign). RPBE met it. Trends between faces are barely tested. No measured case had a halogen, a precursor or a large ligand, or was on Mo or a silicide.", "In all 26 whole reactions that were checked against tabulated enthalpies (of metal halides, carbonyls and RuO₄), all four methods put the way from the gaseous precursor to the film too far uphill, by a mean 1.6 to 1.9 eV a molecule (47% to 57% of the mean size). Their spread doesn't show this error, and how it's shared among the steps is unknown.", "A random 162 steps were searched again on PET-MAD alone, about three times as hard and from another seed. In rev-vdW-DF2 its top was over 0.1 eV lower (about 14% of a typical barrier) in 24, and that much higher in 11. Only 10 of the lower ones were converged saddles that lead to the products, and those were at most 0.5 eV lower.", "As a test of the program alone, VASP made r²SCAN+rVV10 single points on the same structures for 1099 steps of smaller fragments without spin. Its barriers differed from our DFT code's by a mean 0.004 eV (0.6% of their mean size), and by at most 0.03."], "outcome": "The top is a saddle that was converged on DFT's forces, with a negative curvature along its mode. DFT relaxations from its two sides gave the structures before and after it. Those could stop at 0.05 eV/Å, so either may be a shelf and no true minimum. It's the highest point of a path of several stages, not all of which DFT followed.", "top_above_the_reactants_eV": {"r²SCAN+rVV10": 1.69, "optB88-vdW": 1.47, "RPBE": 1.47}, "reaction_energy_eV": {"rev-vdW-DF2": 0.57, "r²SCAN+rVV10": 0.51, "optB88-vdW": 0.57, "RPBE": 0.36, "range": "0.21 eV, 42% of their mean size (0.06 eV without RPBE)", "signs": "agree"}, "rates": {"about": "By transition-state theory, at kT/h over the highest in free energy of the top and the two sides, with no tunnelling, diffusion or count of equivalent paths. Where two fragments meet, a constant is per site, and is to be multiplied by both coverages. The adsorbate's atoms vibrate harmonically on a rigid slab, with imaginary modes and those under 50 cm⁻¹ raised to that, which understates the entropy of what is loosely bound.", "°C": [200, 300, 400], "forward": {"rev-vdW-DF2_zero_point_change_to_the_top_eV": 0.01, "rev-vdW-DF2_prefactor_over_the_top_at_300_°C_per_s": "2.8e+12", "log10_rate_constant_per_s": {"rev-vdW-DF2": [-3.3, -0.5, 1.4], "r²SCAN+rVV10": [-5.8, -2.6, -0.3], "optB88-vdW": [-3.4, -0.6, 1.4], "RPBE": [-3.3, -0.6, 1.4], "range": [2.5, 2.1, 1.7], "range_without_RPBE": [2.5, 2.1, 1.7]}}, "backward": {"rev-vdW-DF2_zero_point_change_to_the_top_eV": -0.18, "rev-vdW-DF2_prefactor_over_the_top_at_300_°C_per_s": "1.4e+12", "log10_rate_constant_per_s": {"rev-vdW-DF2": [4.5, 5.8, 6.8], "r²SCAN+rVV10": [1.4, 3.3, 4.7], "optB88-vdW": [4.5, 5.8, 6.8], "RPBE": [2.2, 4.0, 5.2], "range": [3.1, 2.5, 2.1], "range_without_RPBE": [3.1, 2.5, 2.1]}}}, "in_rev-vdW-DF2": {"apart": {"Ti(N(CH3)2)*": "Ti to 3 Si and 2 Ti; N to 1 Ti", "H*": "H to 1 Si and 2 Ti", "Ti*": "Ti to 3 Si and 2 Ti", "HN(CH3)2*": "N to 1 Ti"}, "along_the_path": {"before": {"eV_against_the_top_on_the_structures_mesh": -1.39, "parting_Ti1–N6_Å": 2.06, "forming_N6–H11_Å": 3.33, "bonded": "Ti to 3 Si and 2 Ti; N to 1 Ti"}, "top": {"eV_against_the_top_on_the_structures_mesh": 0.0, "parting_Ti1–N6_Å": 2.38, "forming_N6–H11_Å": 1.4, "bonded": "Ti to 3 Si and 2 Ti; N to 1 Ti"}, "after": {"eV_against_the_top_on_the_structures_mesh": -0.3, "parting_Ti1–N6_Å": 2.68, "forming_N6–H11_Å": 1.05, "bonded": "Ti to 3 Si and 2 Ti; N to 1 Ti"}}, "at_the_top": {"bonds_to_the_slab_Å": {"Ti1–Ti(s)": [2.38, 2.83], "Ti1–Si(s)": [2.71, 2.76, 2.81], "N6–Ti(s)": [2.16]}, "own_bonds_Å": {"Ti1–N6": 2.38, "C2–N6": 1.49, "N6–C7": 1.49, "Ti1–H11": 1.74}, "bader_charge_e": 0.47, "bader_charges_e": {"Ti1": 0.97, "C2": 0.28, "N6": -1.03, "C7": 0.28}, "work_function_eV": {"clean": 4.59, "with_it": 3.71}, "d_band_centre_of_the_bonded_atoms_when_clean_eV": 1.05, "largest_move_of_a_slab_atom_Å": 0.28, "wavenumbers_cm-1": "1025i 77 91 106 157 202 213 218 247 263 284 433 497 845 872 991 1074 1101 1115 1186 1375 1401 1416 1427 1433 1445 1672 2891 2895 2970 2974 3006 3032", "structure_Å": "Ti1 0.00 0.00 1.29; C2 0.97 2.92 2.78; H3 0.86 2.65 3.84; H4 1.71 3.74 2.69; H5 0.01 3.27 2.39; N6 1.45 1.75 2.00; C7 2.75 1.30 2.58; H8 2.61 1.03 3.64; H9 3.13 0.44 2.02; H10 3.48 2.12 2.50; H11 0.70 0.78 2.68; Si(s) 1.86 -0.32 -0.72; Ti(s) -0.75 -0.36 -0.94; Ti(s) 1.30 2.07 -0.13; Si(s) -1.36 1.99 0.06; Si(s) 0.93 -2.38 0.11"}}, "run_times": ["a search for a fragment's poses with the learned potential PET-MAD (74 atoms): 481 s on 16 vCPUs (AMD EPYC).", "a search for a step's saddles with the learned potential PET-MAD (75 atoms): 2,928 s on 16 vCPUs (AMD EPYC).", "rev-vdW-DF2 search for a saddle and its ends in our DFT code, with the learned potential PET-MAD choosing the steps (75 atoms): 814 s on 16 vCPUs (AMD EPYC).", "rev-vdW-DF2 relaxation of a slab in our DFT code (64 atoms): 52 s on 16 vCPUs (Intel Xeon).", "rev-vdW-DF2 single point on a slab in our DFT code, with a search for lower electronic states, 3 runs (64 to 75 atoms): 60 to 275 s each on 16 vCPUs (AMD EPYC, Intel Xeon).", "r²SCAN+rVV10 single point on a slab in our DFT code, with a search for lower electronic states, 2 runs (64 to 75 atoms): 156 to 346 s each on 16 vCPUs (Intel Xeon).", "optB88-vdW single point on a slab in our DFT code, with a search for lower electronic states, 2 runs (64 to 75 atoms): 36 to 72 s each on 16 vCPUs (Intel Xeon).", "RPBE single point on a slab in our DFT code, with a search for lower electronic states, 2 runs (64 to 75 atoms): 32 to 34 s each on 16 vCPUs (Intel Xeon).", "searches for saddles and their ends with a learned potential, and not DFT (75 atoms): 10 s on one shared H100.", "rev-vdW-DF2 force constants of an adsorbate by finite differences in our DFT code, 2 runs (75 atoms): 581 to 814 s each on 16 vCPUs (Intel Xeon)."]}